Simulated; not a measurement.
{"film": "amorphous TiO₂", "guest": "Mn", "method": "Plane-wave PAW DFT in our DFT code, at Γ, in fixed periodic cells with one added atom of the guest. Many starts were proposed by a learned potential, and r²SCAN found every structure here, with a cutoff of 330 eV, coarse grids and a held total spin. Energies are single points at those structures, with a free spin and the program's search for lower electronic states, in r²SCAN, r²SCAN+rVV10 and PBEsol at 570 eV, and in HSE06 and DD-PBE0 at 510 eV. (The cutoffs are smooth, and the program's warnings quote their upper ends, 10% higher.) Another method may prefer another site, spin or path than r²SCAN's. DD-PBE0 is PBE0 with 1/ε∞ of exact exchange, here 0.18. A full shell with a wide gap was tested for a magnetic state only in r²SCAN. There is no spin–orbit coupling, and no thermal or zero-point term. A cell's highest filled and lowest empty Kohn–Sham levels are given where they lie at the guest, shifted for its images, which can put them outside the gap.", "cells": "The film is modelled by 6 periodic cells, with no surface, which were chosen from 8 for a low energy and a wide gap. First the learned potential PET-MAD-S 1.6 quenched them from the melt at a median rate of about 50 K/ps, with springs to keep hot anions from pairing. r²SCAN, in an earlier build of our DFT code, then aged each by keeping whichever of over 100 local disturbances lowered it, and r²SCAN+rVV10 relaxed it to zero stress. This record uses 3 of them.", "check_against_measurements": "We found no measured energy of solution or charge level to check these against. Ten ions' bonds in silica, two silicate glasses and As₂Se₃ were a mean of 3.7% from those in X-ray absorption, and mostly too long, which missed our mark of 3%. The measured ions have compensating charges nearby, which these lack, and six are in a glass of another composition.", "known_errors": "Cells scatter by a median 0.14 eV, and in 10 trials another seed's first search moved the stablest energy by a mean of 0.15 eV (each about 6% of a typical one), and at worst by 0.65 eV. In cells four times as large, 9 energies at charge +1 moved by a mean of 0.02 eV (about 1%), 16 at +2 by 0.10 eV (2%), and 10 at higher charges by 0.25 eV (5%), and at worst by 0.53 eV. About a tenth of charged sites have a potential that is centred away from the guest, and can be further off. VASP's r²SCAN, at the same structures, differed from 21 energies of solution by a mean of 0.04 eV (1.5%). A search twice as hard found a site over 0.1 eV lower for 16 of 81 charges, and ended that much higher for 3. Real films have rarer and deeper sites, and other defects, than a few small cells do, and their density may differ.", "film_alone": {"atoms_in_a_cell": {"O": 72, "Ti": 36}, "density_g_per_cm3": 3.83, "r²SCAN_permittivity_at_Γ_as_a_median_of_three_cells": {"static": 33.0, "optical": 5.44}, "gap_at_Γ_eV": {"r²SCAN": 3.01, "r²SCAN+rVV10": 3.01, "PBEsol": 2.63, "HSE06": 4.2, "DD-PBE0": 4.3}}, "definitions": "An energy of solution is that of moving one atom from its own crystal (Mn started in its antiferromagnetic tetragonal (γ) form, which in r²SCAN and r²SCAN+rVV10 slides to bcc, relaxed in each semilocal method on a dense mesh), or from the vacuum, to the lowest site found in a cell. Any electrons go to or from the middle of that method's gap. A real contact sets another Fermi level, and each eV higher adds the charge × 1 eV, so a negative energy needn't mean that the metal dissolves. A charge is the whole cell's, and needn't be the guest's oxidation state. Its images are corrected by Kumagai and Oba's scheme. Charges from 0 to +4 were tried. A learned potential relaxed over 100 starts in a cell, in its voids and its bonds, and at each charge r²SCAN relaxed the lowest few and some others. In cell 1 r²SCAN also started from low sites found there for Ni, Au and Al. In cell 2 r²SCAN also started from low sites found there for Ga, Au and Pt. In cell 3 r²SCAN also started from low sites found there for Co, Cr and Pt. The guest replaces no atom, so a slow reaction with the film could end lower. A charge has values only if r²SCAN leaves no loose electron, hole or spin in the film in at least half of the cells, though the film's own bonds may take up or give a pair of electrons. A level under 0 or over the gap lies in a band. Two of the film's atoms count as bonded up to 0.33 Å over their covalent radii's sum, unless both are Si, Ge, B or P and they share two or more N, O or C neighbours. A bond is listed as broken or made only if their distance also changes by over 0.5 Å, and a metal's contacts with metals, Si or Ge aren't listed.", "stablest_charge_at_mid-gap": {"r²SCAN": "+3", "r²SCAN+rVV10": "+3", "PBEsol": "+3", "HSE06": "+3", "DD-PBE0": "+3"}, "its_mean_energy_of_solution_eV": {"from_its_crystal": {"r²SCAN": -4.1, "r²SCAN+rVV10": -4.21, "PBEsol": -2.99}, "from_the_free_atom": {"r²SCAN": -7.32, "r²SCAN+rVV10": -7.66, "PBEsol": -7.55, "HSE06": -6.82, "DD-PBE0": -6.77}}, "references'_moments_μB": {"the_free_atom": 5.0, "an_atom_of_its_crystal": {"r²SCAN": 3.7, "r²SCAN+rVV10": 3.7, "PBEsol": 0.9}}, "mean_charge_levels_over_the_valence_edge_eV": {"r²SCAN": {"+4/+3": 1.23, "+3/+2": 1.89}, "r²SCAN+rVV10": {"+4/+3": 1.24, "+3/+2": 1.89}, "PBEsol": {"+4/+3": 1.31, "+3/+2": 1.99}, "HSE06": {"+4/+3": 1.3, "+3/+2": 2.27}, "DD-PBE0": {"+4/+3": 1.55, "+3/+2": 2.42}}, "methods_agree_on": {"the_stablest_charge": true, "the_sign_from_its_crystal": true, "the_sign_from_the_free_atom": true}, "by_charge": {"+2": {"mean_from_its_crystal_eV": {"r²SCAN": -3.71, "r²SCAN+rVV10": -3.82, "PBEsol": -2.32}, "mean_from_the_free_atom_eV": {"r²SCAN": -6.94, "r²SCAN+rVV10": -7.28, "PBEsol": -6.87, "HSE06": -6.66, "DD-PBE0": -6.5}, "r²SCAN_lowest_sites": {"cell 1": {"from_its_crystal_eV": -3.69, "charge_correction_in_that_eV": 0.21, "film's_bonds_changed": {"broken": {"Ti–O": 3}, "made": {"Ti–O": 3}}, "neighbours_Å": "O 2.08, O 2.08, O 2.09, O 2.12", "guest's_Bader_charge_e": 1.58, "cell's_moment_μB": 5.0, "guest's_Hirshfeld_moment_μB": 4.54, "highest_filled_level": {"over_the_film's_valence_edge_eV": 0.63, "share_on_the_guest": 0.59}, "atoms_within_3.6_Å_of_the_guest_xyz": "O -0.77 -0.79 -1.76; O 0.28 -1.18 1.68; O 1.74 1.15 0.14; O -0.68 1.84 0.82; O -3.02 0.43 0.48; O -1.82 2.03 -1.47; O 2.57 -0.64 -1.65; Ti 0.73 3.04 0.85; O 0.53 0.91 3.17; Ti -1.73 0.61 -2.85; O -2.19 -1.22 2.29; Ti -2.49 2.37 0.31; Ti -0.52 -0.73 3.34; Ti 2.98 0.89 1.57; Ti -0.70 -2.52 -2.37; O -0.12 1.53 -3.18; O 0.57 3.32 -1.08"}, "cell 2": {"from_its_crystal_eV": -3.87, "charge_correction_in_that_eV": 0.26, "film's_bonds_changed": "none", "neighbours_Å": "O 2.02, O 2.09, O 2.13, O 2.19, O 2.27", "guest's_Bader_charge_e": 1.59, "cell's_moment_μB": 5.0, "guest's_Hirshfeld_moment_μB": 4.46, "highest_filled_level": {"over_the_film's_valence_edge_eV": 1.48, "share_on_the_guest": 0.58}, "atoms_within_3.6_Å_of_the_guest_xyz": "O -0.30 -0.57 -1.91; O 0.52 0.87 1.83; O 1.24 -1.73 0.06; O -1.58 -0.74 1.33; O -0.02 2.22 -0.46; O 2.10 0.50 -1.69; O 2.93 0.22 0.62; Ti -0.03 2.79 1.25; O -1.22 -2.74 -0.73; Ti -1.49 0.38 2.78; Ti 2.94 -1.13 -0.73; O -1.78 2.06 1.78; Ti 1.18 -0.44 -3.03; Ti 2.33 0.57 2.38; O -1.87 1.45 -2.43; Ti 0.49 -3.37 0.13; Ti -0.37 2.55 -2.33; Ti -1.32 -2.10 -2.47; Ti -2.32 -2.47 0.89"}, "cell 3": {"from_its_crystal_eV": -3.58, "charge_correction_in_that_eV": 0.28, "film's_bonds_changed": {"broken": {"Ti–O": 5}, "made": {"Ti–O": 6}}, "neighbours_Å": "O 1.96, O 2.06, O 2.09, O 2.10, O 2.10", "guest's_Bader_charge_e": 1.59, "cell's_moment_μB": 5.0, "guest's_Hirshfeld_moment_μB": 4.37, "highest_filled_level": {"over_the_film's_valence_edge_eV": 1.61, "share_on_the_guest": 0.57}, "atoms_within_3.6_Å_of_the_guest_xyz": "O 1.34 0.07 1.42; O -1.47 0.19 1.43; O 0.33 -1.85 -0.92; O 0.13 1.07 -1.80; O -1.82 -0.28 -1.02; Ti 1.80 1.00 -2.47; Ti -1.49 -2.37 -1.60; O 2.94 0.16 -1.33; Ti -3.21 -0.23 0.30; Ti -1.69 0.67 -2.68; Ti 1.38 -1.09 2.96; O -2.65 -2.23 0.02; O -0.09 2.69 2.22; Ti -1.95 2.25 1.87; Ti 2.94 1.06 1.63"}}}, "+3": {"mean_from_its_crystal_eV": {"r²SCAN": -4.1, "r²SCAN+rVV10": -4.21, "PBEsol": -2.99}, "mean_from_the_free_atom_eV": {"r²SCAN": -7.32, "r²SCAN+rVV10": -7.66, "PBEsol": -7.55, "HSE06": -6.82, "DD-PBE0": -6.77}, "r²SCAN_lowest_sites": {"cell 1": {"from_its_crystal_eV": -3.95, "charge_correction_in_that_eV": 0.38, "film's_bonds_changed": {"broken": {"Ti–O": 5}, "made": {"Ti–O": 5}}, "neighbours_Å": "O 1.82, O 1.90, O 1.93, O 1.94, O 2.10", "guest's_Bader_charge_e": 1.81, "cell's_moment_μB": 4.0, "guest's_Hirshfeld_moment_μB": 3.53, "highest_filled_level": {"over_the_film's_valence_edge_eV": 0.42, "share_on_the_guest": 0.53}, "lowest_empty_level": {"over_the_film's_valence_edge_eV": 2.5, "share_on_the_guest": 0.35}, "atoms_within_3.6_Å_of_the_guest_xyz": "O -1.10 1.32 -0.61; O 1.49 -0.87 0.79; O -0.85 -0.40 1.69; O 0.69 -0.86 -1.59; O 1.36 1.59 -0.19; Ti 2.76 0.32 -0.61; Ti 0.06 2.94 -0.58; O -0.09 -3.00 0.20; Ti 1.65 -2.49 -0.43; Ti 0.98 -0.60 2.80; O 1.01 1.28 2.77; O -2.42 -2.43 0.26; Ti -2.41 0.10 2.50; Ti -2.14 1.76 -2.17; O -1.42 -2.17 -2.38; O -0.78 1.09 -3.26"}, "cell 2": {"from_its_crystal_eV": -4.13, "charge_correction_in_that_eV": 0.48, "film's_bonds_changed": "none", "neighbours_Å": "O 1.89, O 1.92, O 1.96, O 1.98, O 2.36, O 2.50", "guest's_Bader_charge_e": 1.85, "cell's_moment_μB": 4.0, "guest's_Hirshfeld_moment_μB": 3.67, "highest_filled_level": {"over_the_film's_valence_edge_eV": 0.08, "share_on_the_guest": 0.41}, "lowest_empty_level": {"over_the_film's_valence_edge_eV": 2.07, "share_on_the_guest": 0.45}, "atoms_within_3.6_Å_of_the_guest_xyz": "O -0.52 -0.65 -1.69; O 0.31 0.67 1.77; O 0.92 -1.72 0.22; O -0.33 1.92 -0.37; O 1.77 0.39 -1.51; O -1.88 -0.86 1.42; O 2.72 0.07 0.73; Ti -0.32 2.68 1.34; Ti 2.73 -1.28 -0.60; Ti 0.95 -0.54 -2.92; O -1.49 -2.86 -0.61; Ti 2.12 0.41 2.49; Ti -0.66 2.40 -2.26; Ti -1.79 0.23 2.85; O -2.02 1.94 1.92; Ti 0.22 -3.42 0.28; O -2.16 1.32 -2.37; Ti -1.59 -2.20 -2.33"}, "cell 3": {"from_its_crystal_eV": -4.22, "charge_correction_in_that_eV": 0.43, "film's_bonds_changed": {"broken": {"Ti–O": 8}, "made": {"Ti–O": 6}}, "neighbours_Å": "O 1.85, O 1.87, O 1.87, O 1.89, O 2.21", "guest's_Bader_charge_e": 1.85, "cell's_moment_μB": 4.0, "guest's_Hirshfeld_moment_μB": 3.55, "highest_filled_level": {"over_the_film's_valence_edge_eV": 0.24, "share_on_the_guest": 0.53}, "atoms_within_3.6_Å_of_the_guest_xyz": "O 0.78 1.00 -1.34; O 1.39 -0.06 1.24; O -1.56 0.09 -1.03; O -1.31 0.02 1.37; O 0.37 -1.95 -0.99; Ti -3.02 -0.25 0.25; O -2.39 -2.20 -0.13; Ti 2.12 0.95 -2.43; O -0.02 2.65 2.13; Ti -1.36 -2.63 -1.71; Ti -1.88 2.25 1.83; Ti -1.95 0.49 -2.81; Ti 3.01 0.98 1.45; Ti 1.51 -1.18 2.91"}}}, "+4": {"mean_from_its_crystal_eV": {"r²SCAN": -3.83, "r²SCAN+rVV10": -3.95, "PBEsol": -2.99}, "mean_from_the_free_atom_eV": {"r²SCAN": -7.05, "r²SCAN+rVV10": -7.4, "PBEsol": -7.54, "HSE06": -6.02, "DD-PBE0": -6.18}, "r²SCAN_lowest_sites": {"cell 1": {"from_its_crystal_eV": -3.61, "charge_correction_in_that_eV": 0.56, "film's_bonds_changed": {"broken": {"Ti–O": 5}, "made": {"Ti–O": 3}}, "neighbours_Å": "O 1.84, O 1.87, O 1.90, O 1.91, O 1.92, O 2.00", "guest's_Bader_charge_e": 2.01, "cell's_moment_μB": 3.0, "guest's_Hirshfeld_moment_μB": 2.68, "lowest_empty_level": {"over_the_film's_valence_edge_eV": 2.0, "share_on_the_guest": 0.48}, "atoms_within_3.6_Å_of_the_guest_xyz": "O 1.45 0.76 -0.84; O 0.10 1.36 1.28; O -1.52 -0.59 0.97; O 1.41 -1.12 0.64; O -0.41 -1.56 -1.04; O -0.95 1.34 -1.14; Ti -1.21 2.63 0.46; Ti 0.76 2.09 -2.00; Ti -1.84 -2.35 0.22; Ti 0.81 -1.54 -2.45; O 0.34 0.16 -3.07; Ti 3.17 -0.04 -0.24; Ti 1.09 -2.15 2.10; Ti 1.45 1.39 2.64; O -2.85 1.62 0.69; O 1.05 -0.62 3.13; O -0.53 -2.89 1.66; O 0.35 3.33 -0.64; O 2.48 -1.46 -1.86; O 2.96 0.60 1.70; Ti -2.89 0.13 2.08"}, "cell 2": {"from_its_crystal_eV": -4.04, "charge_correction_in_that_eV": 0.54, "film's_bonds_changed": {"broken": {"Ti–O": 5}, "made": {"Ti–O": 4}}, "neighbours_Å": "O 1.84, O 1.85, O 1.91, O 1.91, O 1.92, O 1.93", "guest's_Bader_charge_e": 2.03, "cell's_moment_μB": 3.0, "guest's_Hirshfeld_moment_μB": 2.66, "lowest_empty_level": {"over_the_film's_valence_edge_eV": 2.21, "share_on_the_guest": 0.36}, "atoms_within_3.6_Å_of_the_guest_xyz": "O -0.53 0.44 1.71; O 1.74 -0.35 0.54; O 0.42 1.76 -0.60; O 0.15 -0.80 -1.73; O -0.28 -1.78 0.66; O -1.83 0.24 -0.57; Ti -0.75 -1.08 2.52; Ti 1.55 -2.30 0.79; Ti -1.29 2.59 -0.81; Ti -1.70 -0.22 -2.61; O -2.59 -1.58 1.62; Ti 2.23 2.21 -1.48; O -1.67 1.75 -2.50; O 1.95 0.99 -2.71; O 1.49 -3.04 -0.92; Ti -0.19 -2.96 -1.87; Ti -3.54 -0.32 0.21; O -1.98 2.89 0.83"}, "cell 3": {"from_its_crystal_eV": -3.83, "charge_correction_in_that_eV": 0.52, "film's_bonds_changed": {"broken": {"Ti–O": 3}, "made": {"Ti–O": 2}}, "neighbours_Å": "O 1.84, O 1.87, O 1.89, O 1.90, O 1.91, O 1.95", "guest's_Bader_charge_e": 2.02, "cell's_moment_μB": 3.0, "guest's_Hirshfeld_moment_μB": 2.68, "lowest_empty_level": {"over_the_film's_valence_edge_eV": 2.1, "share_on_the_guest": 0.45}, "atoms_within_3.6_Å_of_the_guest_xyz": "O -1.24 -1.36 0.18; O 1.17 1.28 -0.72; O -1.54 1.06 -0.24; O -0.36 -0.49 -1.80; O 0.21 0.28 1.88; O 1.53 -1.13 0.43; Ti -2.20 -0.74 -1.41; Ti 0.88 -1.51 2.40; Ti 2.92 0.42 -0.29; Ti 0.68 0.67 -2.92; O 2.23 -0.42 -2.23; Ti -2.45 -1.38 1.61; O -0.75 -2.49 2.18; O -0.34 2.26 -2.53; O 2.85 1.17 1.50; Ti 0.71 3.17 -1.10; Ti 1.34 1.77 2.71; O 0.52 3.41 0.75; Ti -2.99 1.89 0.54"}}}}, "charges_with_no_value": {"0": "In r²SCAN an electron lies in the film, away from the guest, in most or all of the cells.", "+1": "In r²SCAN an electron lies in the film, away from the guest, in most or all of the cells."}, "run_times": ["the guest's starting places, by geometry alone, 3 runs: 6 to 11 s each on 4 vCPUs (AMD EPYC 9755).", "relaxations with a learned potential, and not DFT, 30 runs (109 atoms): 6 to 31 s each on one shared H100.", "relaxations at each charge, in r²SCAN at the searches' cutoff, in our DFT code, 3 runs (109 atoms): 196 to 217 s each on one H100.", "relaxations at each charge, in r²SCAN at the searches' cutoff, in our DFT code, 10 runs (109 atoms): 634 to 1,379 s each on 4 vCPUs (AMD EPYC 9755).", "single points in r²SCAN, then r²SCAN+rVV10, then PBEsol, with the search for lower states, in our DFT code, 12 runs (108 to 109 atoms): 77 to 340 s each on 8 vCPUs (AMD EPYC, AMD EPYC 9755).", "single points in HSE06, then DD-PBE0, with the search for lower states, in our DFT code, 3 runs (108 atoms): 14 to 15 s each on one H200.", "relaxations of the film with the guest taken out, in r²SCAN at the searches' cutoff, in our DFT code, 4 runs (108 atoms): 186 to 354 s each on 4 vCPUs (AMD EPYC 9755).", "single points in r²SCAN, with the search for lower states, in our DFT code, 4 runs (108 atoms): 81 to 229 s each on 8 vCPUs (AMD EPYC 9755).", "single points in HSE06, then DD-PBE0, with the search for lower states, in our DFT code, 8 runs (109 atoms): 27 to 32 s each on one H100.", "single points in HSE06, then DD-PBE0, with the search for lower states, in our DFT code (109 atoms): 737 s on 16 vCPUs (AMD EPYC 9755).", "the free atom in r²SCAN, in our DFT code (1 atoms): 28 s on 8 vCPUs (AMD EPYC).", "the free atom in r²SCAN+rVV10, in our DFT code (1 atoms): 37 s on 8 vCPUs (AMD EPYC).", "the free atom in PBEsol, in our DFT code (1 atoms): 21 s on 8 vCPUs (AMD EPYC).", "the free atom in HSE06, in our DFT code (1 atoms): 31 s on 8 vCPUs (AMD EPYC).", "the free atom in DD-PBE0, in our DFT code (1 atoms): 41 s on 8 vCPUs (AMD EPYC 9755).", "the guest's own crystal, relaxed in r²SCAN, in our DFT code (2 atoms): 22 s on 8 vCPUs (AMD EPYC).", "the guest's own crystal, relaxed in r²SCAN+rVV10, in our DFT code (2 atoms): 30 s on 8 vCPUs (AMD EPYC).", "the guest's own crystal, relaxed in PBEsol, in our DFT code (2 atoms): 14 s on 8 vCPUs (AMD EPYC)."]}